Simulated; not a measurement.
{"formula": "Rb2YbCdAs2", "space_group": "P-4m2", "property": "electric field gradients and quadrupole couplings", "method": {"name": "r²SCAN+rVV10", "program": "dft", "known_error": "In our tests on 74 crystals, 83 quadrupole couplings of various elements lay typically 10% from the measured ones, and within 25% four times in five, though small ones can be far off."}, "notes": ["The gradients are for atoms at rest. Vzz is the tensor's principal value of largest size. A coupling is the size of eQVzz/h, for the isotope's tabulated quadrupole moment Q (Stone, IAEA, INDC(NDS)-0833, 2021).", "Spin–orbit coupling is left out, which can move the gradients at and beside Yb. In our tests it moved some heavy elements' by next to nothing, and Bi's in Bi₂Se₃ by over half.", "The remaining notes are on the crystal's structure and ground state.", "r²SCAN binds trivalent Yb too weakly, by about 0.6 eV for each Yb atom beyond its usual error, and divalent YbCl₂ by 0.4, in our tests against measurement.", "r²SCAN puts ytterbium's filled 4f states too high, so the real gap may be much wider than r²SCAN's.", "With spin–orbit coupling a gap in r²SCAN+rVV10 is usually too narrow, so it needn't be nearer the real one than the gap without."], "caution": "Some of these results are doubtful; see the notes after them.", "values": {"sites": {"Rb": {"Vzz_1e21_V_per_m2": -0.95, "asymmetry": 0.25, "isotope": "87Rb", "quadrupole_coupling_size_MHz": 3.06, "highest_NQR_line_MHz": 1.55}, "Yb": {"Vzz_1e21_V_per_m2": null}, "Cd": {"Vzz_1e21_V_per_m2": 4.7, "asymmetry": 0.0}, "As": {"Vzz_1e21_V_per_m2": -16.3, "asymmetry": 0.82, "Vzz_axis": "at right angles to c", "isotope": "75As", "quadrupole_coupling_size_MHz": 123, "highest_NQR_line_MHz": 67.8}}}, "structure": {"cell": {"a": 4.741, "c": 8.159}, "sites": [["Rb", "2g", 0, 0.5, 0.3614], ["Yb", "1a", 0, 0, 0], ["Cd", "1b", 0.5, 0.5, 0], ["As", "2g", 0, 0.5, 0.8064]], "relaxed_in": "r²SCAN+rVV10", "starting_structure": "a calculated one from the Open Quantum Materials Database"}, "ground_state": {"method": "r²SCAN+rVV10", "program": "dft", "energy_above_hull_meV_per_atom": 0, "magnetic_order": "none"}, "notes_on_the_results": {"notes": ["In 10²¹ V/m², Vzz comes out as +3.38 (asymmetry 0.00) at Yb. That isn't given as a value, since the f shell may be partly filled, and this calculation can't be relied on for which of its orbitals are filled.", "By Löwdin's projections, As's p orbital along the axis of Vzz holds 1.55 electrons, and the two across it 1.40 each on average. These counts move charge from anions to cations, so they compare only between sites with like neighbours, and to about 0.03 electron. In our tests an imbalance of under 0.2 electron followed the gradient poorly.", "Where the asymmetry is near 1, Vzz's sign and axis say little.", "The remaining notes are on the crystal's structure and ground state.", "Spin–orbit coupling takes the ground state's density of states at the Fermi level from 0.00 to 1.48 per eV per atom."]}, "run_times": {"this_property": ["r²SCAN+rVV10 single point with electric field gradients (6 atoms, 192 k-points): 26 s on 4 vCPUs (Intel Xeon).", "r²SCAN+rVV10 single point (6 atoms, 192 k-points): 41 s on 4 vCPUs (Intel Xeon).", "Together these used 4.5 vCPU-minutes."]}}